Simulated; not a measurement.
{"formula": "MgTi2O2(PO4)2", "space_group": "P2_1/c", "property": "Bader charges", "method": {"name": "r²SCAN, with Bader's analysis of the density", "program": "our DFT code", "known_error": "In our tests on over 100 crystals, our DFT code's and VASP's mean charges of an element differed by 0.01 e in the median, and by about 0.3 e at most, in perchlorates, where our DFT code's match a calculation with all the electrons."}, "notes": ["Sites are numbered by element in the order of the structure's list, and are given only where an element's atoms differ by 0.05 e or more.", "A Bader charge is not an oxidation state: in a salt it's usually smaller, and in an alloy it also counts how the atoms share the space.", "Our own script averages the atoms' charges, and gives any maximum of the density on a bond between two like atoms of a non-metal or metalloid to those atoms.", "The remaining notes are on the crystal's structure and ground state.", "In a wide-gap oxide of Ti, V, Nb, Ta, Mo or W, the gap in r²SCAN is typically 0 to 15% below the measured edge of absorption, by our tests."], "structure": {"cell": {"a": 7.359, "b": 7.405, "c": 7.321, "beta": 119.47}, "sites": [["Mg", "2a", 0, 0, 0], ["Ti", "4e", 0.2664, 0.2225, 0.7929], ["P", "4e", 0.2443, 0.6216, 0.9948], ["O", "4e", 0.0593, 0.748, 0.4134], ["O", "4e", 0.2139, 0.0034, 0.3137], ["O", "4e", 0.2313, 0.1608, 1.0016], ["O", "4e", 0.259, 0.5083, 0.1768], ["O", "4e", 0.4431, 0.7335, 0.0719]], "relaxed_in": "r²SCAN", "starting_structure": "a calculated one from the Materials Project"}, "values": {"mean_charges_e": {"Mg": 1.78, "Ti": 2.38, "P": 3.91, "O": -1.44}, "charges_of_unlike_sites_e": {"O1": -1.56, "O2": -1.55, "O3": -1.16, "O4": -1.45, "O5": -1.45}, "mean_basin_volumes_Å3": {"Mg": 4.6, "Ti": 7.1, "P": 2.7, "O": 14.9}}, "ground_state": {"method": "r²SCAN", "program": "our DFT code", "energy_above_hull_meV_per_atom": 0, "magnetic_order": "none"}, "run_times": {"this_property": ["Our DFT code, r²SCAN single point with Bader charges (30 atoms, 5×5×5 k-mesh): 30 s on 16 vCPUs (AMD EPYC)."]}}